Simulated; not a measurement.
{"formula": "SrPt3Ge2", "space_group": "P6/mmm", "property": "band gap", "method": {"name": "HSE06, without phonons or spin–orbit coupling", "program": "dft", "known_error": "In our tests HSE06 closed several narrow gaps, of up to 0.3 eV, and an optical one of 0.75 eV. A zero can also be false where the real crystal has a lower symmetry."}, "caution": "The crystal's structure or ground state is in some doubt; see the notes after the results.", "structure": {"cell": {"a": 5.772, "c": 3.89}, "sites": [["Sr", "1a", 0, 0, 0], ["Pt", "3g", 0.5, 0, 0.5], ["Ge", "2c", "1/3", "2/3", 0]], "relaxed_in": "r²SCAN", "starting_structure": "a calculated one from the Alexandria database"}, "values": {"band_gap_eV": 0.0, "band_gap_with_spin_orbit_eV": null}, "ground_state": {"method": "r²SCAN", "program": "dft", "energy_above_hull_meV_per_atom": 72, "band_gap_eV": 0.0, "band_gap_with_spin_orbit_eV": 0.0, "magnetic_order": "none"}, "notes_on_the_results": {"notes": ["HSE06 with spin–orbit coupling wasn't run, since so plain a metal would have no gap with it either.", "The remaining notes are on the crystal's structure and ground state.", "Another structure of this formula, one built by analogy with a form of SrNi₃Ge₂, in space group P6_3/mmc, lies 22 meV per atom below the crystal."]}, "run_times": {"this_property": ["HSE06 single point with band energies (6 atoms, 175 k-points, bands at 7 k-points): 21 s on 16 vCPUs (AMD EPYC)."]}}